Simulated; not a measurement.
{"formula": "GdYO3", "space_group": "Pnma", "property": "Mössbauer parameters", "of": {"nucleus": "155Gd"}, "method": {"name": "r²SCAN", "program": "dft", "known_error": "In our tests its isomer shifts missed 17 measured ones by 0.02 mm/s on average, of a range of 0.7."}, "notes": ["The parameters are for atoms at rest. Velocities are for the γ ray of 86.5 keV. The coupling is eQVzz, for the ground level's tabulated quadrupole moment Q of +1270 mb (Stone, IAEA, INDC(NDS)-0833, 2021).", "The isomer shift is against a source in SmPd₃, from the density at the nucleus by a straight line that is fitted to the measured shifts of 17 sites. Thirteen of those sites are in closely related silicides, and none is in an oxide. In our tests on three metals, Vzz was 0.4 to 1.6 times the measured one.", "Spin–orbit coupling is left out, which can move the gradients at and beside Gd. In our tests it moved some heavy elements' by next to nothing, and Bi's in Bi₂Se₃ by over half.", "The gradients are those of the magnetic state, whose order, uneven filling of the orbitals or slight distortion can give a site a gradient or an asymmetry that the structure's symmetry forbids.", "Where the asymmetry is near 1, the signs and Vzz's axis say little.", "The remaining notes are on the crystal's structure and ground state.", "The gap in r²SCAN is typically 20 to 30% too narrow, by our tests.", "r²SCAN can choose the wrong magnetic order, or give one to a crystal that really has none."], "caution": "The crystal's structure or ground state is in some doubt; see the notes after the results.", "structure": {"cell": {"a": 5.955, "b": 8.471, "c": 5.694}, "sites": [["Gd", "4c", 0.0531, 0.25, 0.4785], ["Y", "4a", 0, 0, 0], ["O", "4c", 0.4221, 0.25, 0.6492], ["O", "8d", 0.1911, 0.5802, 0.688]], "relaxed_in": "r²SCAN", "starting_structure": "a guess, made by putting other elements into another crystal's structure, and relaxing or resizing it with learned potentials"}, "values": {"sites": {"Gd": {"isomer_shift_mm_per_s": 0.52, "quadrupole_coupling_mm_per_s": -10.14, "Vzz_1e21_V_per_m2": -23.0, "asymmetry": 0.81, "Vzz_axis": "towards a neighbouring O"}}}, "ground_state": {"method": "r²SCAN", "program": "dft", "energy_above_hull_meV_per_atom": 76, "magnetic_order": "antiferromagnetic"}, "notes_on_the_results": {"notes": ["No hyperfine field is given, since in our tests at Eu and Gd its contact part was 3 to 8 times the whole measured field.", "The remaining notes are on the crystal's structure and ground state.", "Another structure of this formula, one built by analogy with a form of GdErO₃, in space group C2, lies 73 meV per atom below the crystal."]}, "run_times": {"this_property": ["r²SCAN single point with electric field gradients (20 atoms, 150 k-points, spin-polarised): 45 s on 16 vCPUs (AMD EPYC)."]}}